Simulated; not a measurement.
{"formula": "SrEuAg2S2F2", "space_group": "P4mm", "property": "relaxed structure and formation energy", "method": {"name": "r²SCAN", "program": "dft", "known_error": "On compounds other than oxides and halides in our tests, it missed measured formation enthalpies by 0.06 eV per atom and volumes by 1.6% on average. Its competing phases and elements may have used any of our builds. Put on one zero, their energies agreed within 0.13 meV per atom in nine of ten, but about one magnetic run in fifty ended in another state."}, "notes": ["A learned potential took the relaxation's first steps, and DFT finished it. No distortion of lower symmetry was looked for, except any that an order of spins or orbitals brings, so the crystal may be unstable against one.", "The hull is built from a list of measured and predicted phases of these elements, in the same method. Most of those were relaxed by a learned potential and then loosely by DFT, which in a few left the potential's cell as it was.", "In our tests the cohesive energies of 22 transition metals missed by 0.4 eV per atom on average, and a compound carries its elements' errors in proportion.", "The states at the Fermi level are averaged over about 0.1 eV.", "A label such as S1 counts that element's sites, in the structure's order.", "Our list of phases has no other structure of this formula, so none was compared.", "r²SCAN can make the volume of a compound of divalent Eu 5% too small.", "r²SCAN can choose the wrong magnetic order in a metal."], "caution": "Some of these results are doubtful; see the notes after them.", "values": {"formation_energy_eV_per_atom": -2.242, "energy_above_hull_meV_per_atom": 31, "cohesive_energy_eV_per_atom": 4.42, "band_gap_eV": 0.0, "states_at_fermi_level_per_eV_per_atom": 0.28, "unenhanced_sommerfeld_coefficient_mJ_per_K2_per_mol_of_atoms": 0.66, "density_g_per_cm3": 6.22, "volume_Å3_per_atom": 18.6, "magnetic_order": "ferromagnetic", "kind_of_order_is_decided_in_this_method": false, "net_moment_μB_per_formula_unit": 6.95, "dimensions_of_bonding": 3, "is_polar": true, "nearest_neighbours_Å": {"Eu–F": 2.48, "Sr–F": 2.48, "Ag–S": 2.7}, "neighbours": {"Ag": "4 S (2 at 2.70 and 2 at 2.71 Å) and 4 Ag at 2.86 Å [AgS₄ tetrahedron, angles 97 to 116°]", "Sr": "4 F at 2.48 Å and 4 S at 3.17 Å", "Eu": "4 F at 2.48 Å and 4 S at 3.13 Å", "S1": "4 Ag at 2.71 Å and 4 Eu at 3.13 Å", "S2": "4 Ag at 2.70 Å and 4 Sr at 3.17 Å", "F": "2 Eu at 2.48 Å and 2 Sr at 2.48 Å"}, "shortest_distances_of_other_pairs_Å": {"Ag–Eu": 3.68, "Ag–Sr": 3.75}, "lowest_mixture_of_other_formulas": [{"formula": "Eu3Ag5S6", "space_group": "C2/m", "share_of_atoms": 0.583, "formation_energy_eV_per_atom": -1.172, "structure_is_by_analogy": true}, {"formula": "SrF2", "space_group": "Fm-3m", "share_of_atoms": 0.375, "formation_energy_eV_per_atom": -4.24, "structure_is_from": "the Materials Project"}, {"formula": "Ag", "share_of_atoms": 0.042}], "energy_above_that_mixture_meV_per_atom": 31}, "structure": {"cell": {"a": 4.041, "c": 9.114}, "sites": [["Ag", "2c", 0.5, 0, 0], ["Sr", "1a", 0, 0, 0.3468], ["Eu", "1b", 0.5, 0.5, 0.6622], ["S", "1a", 0, 0, 0.8026], ["S", "1b", 0.5, 0.5, 0.1966], ["F", "2c", 0.5, 0, 0.5049]], "relaxed_in": "r²SCAN", "before_relaxation": {"source": "a calculated one from the Open Quantum Materials Database", "space_group": "P4mm", "cell": {"a": 4.032, "c": 8.877}, "sites": [["Ag", "2c", 0.5, 0, 0], ["Sr", "1a", 0, 0, 0.3477], ["Eu", "1b", 0.5, 0.5, 0.6567], ["S", "1a", 0, 0, 0.8056], ["S", "1b", 0.5, 0.5, 0.2043], ["F", "2c", 0.5, 0, 0.5133]]}}, "notes_on_the_results": {"notes": ["Another state ties with parallel spins, which are shown by convention.", "Through its 4 S, Ag shares edges with 4 Ag, 2 Sr and 2 Eu, and corners with 4 Ag (Ag–S–Ag 97°), 4 Sr and 4 Eu. Through its 4 S and 4 F, Sr shares faces with 4 Sr, edges with 4 Ag and 4 Eu, and corners with 8 Ag and 4 Sr. Through its 4 S and 4 F, Eu shares faces with 4 Eu, edges with 4 Ag and 4 Sr, and corners with 8 Ag and 4 Eu.", "The formation energy is relative to fcc Ag, fcc Sr (ferromagnetic in r²SCAN, unlike the real metal; the moments lower that metal by about 8 meV per Sr atom), distorted bcc Eu (antiferromagnetic in r²SCAN), orthorhombic S₈ and F₂ molecules.", "The magnetic order is undecided, since the lowest states are too close to rank with confidence.", "It has no gap, as the valence and conduction bands overlap, by at least 0.28 eV. r²SCAN puts europium's filled 4f states too high, which often closes a gap, and then makes its magnetic order unreliable. In that functional the crystal's electrons nearly fill whole bands, so the real one may well be a semiconductor."]}, "run_times": {"relaxation_and_ground_state": ["The learned potential PET-OMat, first guess at the structure, which DFT may not use (8 atoms): 16 s on 4 vCPUs (AMD EPYC).", "r²SCAN single point, 12 runs (spin-polarised): from 8 s (8 atoms, 72 k-points, light settings) to 52 s (8 atoms, 576 k-points) on 4 vCPUs, summing to 4.1 min.", "r²SCAN single point, 3 runs (16 atoms, spin-polarised): from 10 s (108 k-points, light settings) to 13 s (128 k-points, light settings) on 16 vCPUs (AMD EPYC), summing to 34 s.", "r²SCAN relaxation (8 atoms, 256 k-points, spin-polarised, 6 steps): 38 s on 16 vCPUs (Intel Xeon).", "r²SCAN single point with band energies, 2 runs (8 atoms, 576 k-points, spin-polarised): 20 s (bands at 455 k-points) and 36 s (bands at 148 k-points) on 16 vCPUs.", "r²SCAN single point with band energies (8 atoms, 576 k-points, bands at 8 k-points, spin-polarised): 50 s on 4 vCPUs (Intel Xeon).", "Together these used 55 vCPU-minutes."]}}